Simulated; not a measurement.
{"formula": "CsSc5S8", "space_group": "C2/m", "property": "phonon spectrum", "method": {"name": "harmonic phonons by finite displacements in r²SCAN", "program": "The DFT code for the forces and phonopy 4.13 for the interpolation, with our own scripts for the force constants and sums", "known_error": "In our tests of r²SCAN on insulators without moments, the highest optical frequency at Γ, without any longitudinal shift, was typically 1.3% from the measured one (91 crystals) and the entropy at 298 K 1.2% (62), with nine in ten within about 6 and 4%, but one soft polar mode was 30% too low."}, "notes": ["The force constants are from frozen waves at 6 distinct wavevectors, on a superlattice that is at least 7 Å across.", "The LO–TO splitting is from Born charges and ε∞ found by perturbation theory with r²SCAN.", "The optical frequencies at Γ are without the shift of the longitudinal modes.", "On a superlattice under 10 Å across the displacements may be off by 5% or more, since it has few of the long waves on which they rest.", "The sums over the modes are given whether or not the crystal survives to each temperature, and leave out anharmonicity and thermal expansion.", "An instability between the calculated wavevectors could be missed, as could a weak one to a uniform strain.", "The Debye temperature is that of a Debye spectrum with the same mean frequency, and can lie far from the usual one, which rests on the sound waves.", "The dispersion's lines are in the reciprocal axes of the conventional cell, and run from Γ up to the wave that doubles the primitive cell. A point with * is interpolated, which is least sure for the lowest branches, and can make a real mode imaginary. At ζ = 0 the longitudinal modes have their shift for that direction. On a superlattice under 10 Å across, a low mode with * can be off by half or more, as one was in our test of HfVGe.", "Wavevectors q are in the reciprocal axes of the conventional cell.", "The remaining notes are on the crystal's structure and ground state.", "The gap in r²SCAN is typically 20 to 30% too narrow, by our tests."], "values": {"has_imaginary_modes": false, "highest_frequency_cm-1": 399, "optical_frequencies_at_gamma_cm-1": [45, 46, 66, 79, 85, 105, 107, 125, 131, 140, 147, 179, 179, 183, 193, 203, 206, 225, 226, 233, 244, 247, 254, 255, 257, 258, 263, 264, 266, 271, 281, 287, 297, 310, 329, 357, 362, 370, 382], "highest_longitudinal_frequency_at_gamma_cm-1": 399, "frequencies_at_zone_boundary_cm-1": {"q = (1/2, 1/2, 1/2)": [28, 50, 91, 112, 118, 121, 134, 135, 136, 154, 158, 165, 170, 189, 194, 200, 202, 209, 210, 210, 219, 229, 231, 239, 249, 252, 259, 260, 270, 279, 285, 287, 299, 299, 310, 311, 319, 322, 328, 335, 339, 344], "q = (1/2, 1/2, 0)": [28, 50, 93, 112, 119, 120, 133, 137, 138, 160, 162, 164, 168, 187, 189, 201, 204, 206, 211, 212, 220, 227, 231, 240, 252, 253, 257, 259, 271, 277, 281, 286, 298, 298, 310, 311, 312, 320, 322, 342, 343, 351], "q = (0, 0, 1/2)": [37, 38, 40, 48, 53, 64, 89, 90, 96, 107, 107, 130, 140, 157, 167, 181, 188, 192, 196, 210, 211, 225, 240, 246, 247, 254, 255, 257, 263, 264, 266, 273, 280, 285, 293, 316, 334, 346, 350, 360, 375, 398], "q = (1, 0, 0)": [38, 42, 48, 52, 55, 70, 91, 93, 99, 110, 116, 125, 130, 142, 158, 177, 179, 195, 209, 221, 221, 225, 230, 246, 248, 254, 255, 255, 256, 259, 264, 265, 287, 308, 315, 316, 328, 333, 354, 360, 383, 393], "q = (1, 0, 1/2)": [40, 43, 44, 51, 53, 80, 86, 90, 91, 105, 115, 131, 141, 155, 157, 172, 181, 194, 208, 208, 223, 225, 230, 243, 247, 248, 254, 255, 264, 265, 265, 273, 284, 292, 311, 315, 340, 340, 358, 363, 366, 381]}, "dispersion_cm-1": {"(ζ, 0, 0)": {"ζ = 0": [0, 0, 0, 46, 47, 67, 79, 85, 105, 107, 125, 131, 140, 147, 179, 180, 183, 193, 206, 209, 226, 233, 235, 244, 247, 255, 255, 257, 260, 263, 264, 266, 281, 285, 297, 310, 327, 346, 362, 370, 382, 394], "ζ = 1/2*": [27, 27, 42, 48, 55, 69, 76, 86, 102, 108, 120, 130, 141, 144, 167, 179, 179, 194, 208, 211, 225, 227, 233, 247, 249, 254, 255, 255, 258, 261, 263, 266, 285, 297, 306, 310, 328, 343, 357, 364, 383, 393], "ζ = 1": [38, 42, 48, 52, 55, 70, 91, 93, 99, 110, 116, 125, 130, 142, 158, 177, 179, 195, 209, 221, 221, 225, 230, 246, 248, 254, 255, 255, 256, 259, 264, 265, 287, 308, 315, 316, 328, 333, 354, 360, 383, 393]}, "(0, ζ, 0)": {"ζ = 0": [0, 0, 0, 45, 47, 66, 79, 85, 105, 107, 125, 131, 140, 147, 179, 183, 193, 202, 203, 206, 225, 226, 233, 244, 250, 255, 257, 258, 258, 264, 266, 271, 281, 287, 297, 310, 329, 357, 362, 370, 382, 388], "ζ = 1/2*": [28, 50, 93, 112, 118, 121, 133, 135, 142, 155, 162, 163, 172, 186, 192, 199, 204, 206, 210, 213, 222, 225, 232, 239, 252, 253, 256, 263, 269, 272, 281, 290, 297, 298, 309, 310, 315, 319, 322, 338, 348, 348], "ζ = 1": [38, 42, 48, 52, 55, 70, 91, 93, 99, 110, 116, 125, 130, 142, 158, 177, 179, 195, 209, 221, 221, 225, 230, 246, 248, 254, 255, 255, 256, 259, 264, 265, 287, 308, 315, 316, 328, 333, 354, 360, 383, 393]}, "(0, 0, ζ)": {"ζ = 0": [0, 0, 0, 46, 46, 68, 79, 85, 105, 107, 125, 131, 140, 151, 179, 181, 183, 193, 206, 206, 226, 229, 233, 244, 247, 255, 255, 257, 262, 263, 266, 267, 281, 284, 297, 310, 320, 355, 360, 362, 370, 397], "ζ = 1/4*": [23, 26, 44, 46, 48, 64, 73, 87, 106, 106, 119, 131, 140, 153, 174, 180, 187, 193, 201, 209, 214, 226, 241, 245, 247, 254, 255, 256, 263, 263, 266, 272, 279, 284, 294, 313, 329, 349, 354, 362, 373, 398], "ζ = 1/2": [37, 38, 40, 48, 53, 64, 89, 90, 96, 107, 107, 130, 140, 157, 167, 181, 188, 192, 196, 210, 211, 225, 240, 246, 247, 254, 255, 257, 263, 264, 266, 273, 280, 285, 293, 316, 334, 346, 350, 360, 375, 398]}}, "density_of_states": {"bin_width_cm-1": 20, "percent_of_modes": [0, 3, 4, 2, 4, 6, 5, 6, 4, 6, 9, 8, 8, 9, 7, 7, 5, 4, 3, 1]}, "mean_frequency_cm-1": 215, "mean_frequency_by_element_cm-1": {"Cs": 53, "Sc": 213, "S": 236}, "debye_temperature_of_the_mean_frequency_K": 412, "widest_gap_cm-1": 0, "zero_point_energy_meV_per_atom": 39.9, "vibrational_free_energy_meV_per_atom": {"50 K": 39, "100 K": 37, "200 K": 22, "298 K": -3, "600 K": -121, "1000 K": -336}, "vibrational_entropy_J_per_K_mol_atoms": {"50 K": 2.7, "100 K": 8.4, "200 K": 20.0, "298 K": 28.5, "600 K": 45.0, "1000 K": 57.6}, "isochoric_heat_capacity_J_per_K_mol_atoms": {"50 K": 4.8, "100 K": 12.4, "200 K": 20.1, "298 K": 22.5, "600 K": 24.3, "1000 K": 24.7}, "isochoric_specific_heat_at_298_K_J_per_g_K": 0.514, "mean_on_site_force_constant_N_per_m": {"Cs": 26, "Sc": 142, "S": 115}, "rms_displacement_along_one_axis_at_298_K_Å": {"Cs": 0.168, "Sc": 0.091, "S": 0.09}, "rms_displacement_along_one_axis_at_0_K_Å": {"Cs": 0.052, "Sc": 0.047, "S": 0.051}, "rms_displacement_by_axis_at_298_K_Å": {"Cs": {"a": 0.211, "b": 0.122, "c": 0.176}, "Sc": {"a": 0.093, "b": 0.086, "c": 0.095}, "S": {"a": 0.09, "b": 0.086, "c": 0.094}}}, "structure": {"cell": {"a": 19.163, "b": 3.744, "c": 9.324, "beta": 104.41}, "sites": [["Cs", "2a", 0, 0, 0], ["Sc", "2d", 0, 0.5, 0.5], ["Sc", "4i", 0.1574, 0, 0.4653], ["Sc", "4i", 0.2047, 0, 0.8416], ["S", "4i", 0.0778, 0, 0.6504], ["S", "4i", 0.2658, 0, 0.3469], ["S", "4i", 0.3301, 0, 0.0108], ["S", "4i", 0.4146, 0, 0.6753]], "relaxed_in": "r²SCAN", "starting_structure": "a calculated one from the Alexandria database"}, "ground_state": {"method": "r²SCAN", "program": "dft", "energy_above_hull_meV_per_atom": 2, "magnetic_order": "none"}, "notes_on_the_results": {"notes": ["The zone's boundary is listed only where a wave doubles the cell. The softest mode there has 100% of its kinetic energy on Cs, and moves the atoms mostly along a. Cs moves furthest.", "The spectrum has no gap wider than 6 cm⁻¹."]}, "run_times": {"this_property": ["r²SCAN single point, 122 runs: from 6 s (14 atoms, 112 k-points) to 78 s (28 atoms, 56 k-points) on 16 vCPUs, summing to 74 min.", "r²SCAN DFPT permittivity and Born charges with their ground state (14 atoms, 60 k-points, further k-points of its own for the field's response): 27 s on 16 vCPUs (Intel Xeon).", "phonopy, phonon spectrum and thermal properties from given force constants (14 atoms): 4 s on 4 vCPUs (AMD EPYC).", "phonopy, phonon density of states from given force constants (14 atoms): 3 s on 4 vCPUs (AMD EPYC).", "phonopy, phonon dispersion from given force constants (14 atoms): 1 s on 4 vCPUs (AMD EPYC).", "Together these used 20 vCPU-hours."]}}